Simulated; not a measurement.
{"formula": "CaMgBe2H8", "space_group": "P-3", "property": "effective masses", "method": {"name": "r²SCAN without spin–orbit coupling or phonons, as the bare bands' conductivity masses, averaged over each edge's carriers at 300 K", "program": "The DFT code and BoltzTraP2 26.3.1", "known_error": "In our tests against HSE06 with spin–orbit coupling, r²SCAN's mean masses were 8% off for the electrons of 12 semiconductors and 13% off for the holes of nine, which were mostly too light."}, "notes": ["A carrier's mass is the harmonic mean over directions.", "The distance to the next band is the least at one k-point, among the states within 0.1 eV of the edge.", "Coordinates of k are in the reciprocal axes of the conventional cell.", "The remaining notes are on the crystal's structure and ground state.", "The gap in r²SCAN is typically 20 to 30% too narrow, by our tests."], "structure": {"cell": {"a": 4.401, "c": 6.648}, "sites": [["Ca", "1a", 0, 0, 0], ["Mg", "1b", 0, 0, 0.5], ["Be", "2d", "1/3", "2/3", 0.2494], ["H", "2d", "1/3", "2/3", 0.0351], ["H", "6g", 0.0495, 0.3377, 0.3059]], "relaxed_in": "r²SCAN", "starting_structure": "a calculated one from the Alexandria database"}, "values": {"electron_mass_mₑ": 0.92, "electron_masses_by_direction_mₑ": {"in the ab plane": 0.72, "along c": 2.0}, "electron_density_of_states_mass_mₑ": 2.7, "effective_density_of_conduction_states_at_300_K_per_cm3": 1.1e+20, "conduction_bottom_at": "M", "distance_to_the_next_conduction_band_eV": 1.24, "hole_mass_mₑ": 1.9, "hole_masses_by_direction_mₑ": {"in the ab plane": 2.3, "along c": 1.4}, "hole_density_of_states_mass_mₑ": 4.2, "effective_density_of_valence_states_at_300_K_per_cm3": 2.2e+20, "valence_top_at": "near k = (0.01, 0.09, 0.03)", "distance_to_the_next_valence_band_eV": 0.58}, "ground_state": {"method": "r²SCAN", "program": "dft", "energy_above_hull_meV_per_atom": 5, "magnetic_order": "none"}, "run_times": {"this_property": ["r²SCAN single point with band energies, 2 runs (12 atoms, 81 k-points): 4 s (bands at 1 k-point) and 7 s (bands at 102 k-points) on 4 vCPUs (AMD EPYC).", "r²SCAN single point with band energies, 4 runs (12 atoms, 81 k-points): from 5 s (bands at 289 k-points) to 5 s (bands at 320 k-points) on 16 vCPUs (AMD EPYC), summing to 20 s.", "BoltzTraP2, band interpolation and Boltzmann transport (12 atoms, 4 bands, 616 irreducible k-points): 9 s on 4 vCPUs (Intel Xeon).", "Together these used 6.7 vCPU-minutes."]}}